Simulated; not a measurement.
{"formula": "C3H7Br2NO2Pb", "space_group": "P2_1/c", "property": "electric field gradients and quadrupole couplings", "method": {"name": "r²SCAN+rVV10", "program": "dft", "known_error": "In our tests on 74 crystals, 83 quadrupole couplings of various elements lay typically 10% from the measured ones, and within 25% four times in five, though small ones can be far off."}, "notes": ["The gradients are for atoms at rest. Vzz is the tensor's principal value of largest size. A coupling is the size of eQVzz/h, for the isotope's tabulated quadrupole moment Q (Stone, IAEA, INDC(NDS)-0833, 2021). A site's number counts its element's sites in the structure's order.", "Spin–orbit coupling is left out, which can move the gradients at and beside Pb. In our tests it moved some heavy elements' by next to nothing, and Bi's in Bi₂Se₃ by over half.", "We haven't compared a gradient at Pb with measurement, so the known error doesn't cover it.", "Our tests had no ²H, and no ¹⁴N in a molecule. Where water or a CH₃, NH₃ or NH₄ group turns, a measured coupling is an average, and can be far smaller.", "The remaining notes are on the crystal's structure and ground state.", "The gap in r²SCAN+rVV10 is typically 20 to 30% too narrow, by our tests.", "With spin–orbit coupling a gap in r²SCAN+rVV10 is usually too narrow, so it needn't be nearer the real one than the gap without."], "caution": "Some of these results are doubtful; see the notes after them.", "structure": {"cell": {"a": 5.984, "b": 16.506, "c": 8.263, "beta": 100.39}, "sites": [["N", "4e", 0.1278, 0.1001, 0.3018], ["H", "4e", 0.0098, 0.7027, 0.1056], ["H", "4e", 0.0842, 0.0531, 0.2202], ["H", "4e", 0.1368, 0.5818, 0.9639], ["H", "4e", 0.1613, 0.6678, 0.2969], ["H", "4e", 0.2099, 0.076, 0.4136], ["H", "4e", 0.2386, 0.1369, 0.2532], ["H", "4e", 0.3632, 0.642, 0.0606], ["Pb", "4e", 0.4614, 0.1166, 0.8798], ["C", "4e", 0.0746, 0.649, 0.1755], ["C", "4e", 0.2283, 0.601, 0.084], ["C", "4e", 0.3394, 0.529, 0.1788], ["O", "4e", 0.335, 0.0394, 0.6093], ["O", "4e", 0.4346, 0.5383, 0.3275], ["Br", "4e", 0.0429, 0.5981, 0.6255], ["Br", "4e", 0.3917, 0.2477, 0.6317]], "relaxed_in": "r²SCAN+rVV10", "starting_structure": "a measured one from the Crystallography Open Database"}, "values": {"sites": {"N": {"Vzz_1e21_V_per_m2": 1.65, "asymmetry": 0.71, "isotope": "14N", "quadrupole_coupling_size_MHz": 0.817, "highest_NQR_line_MHz": 0.757}, "H1": {"Vzz_1e21_V_per_m2": 2.64, "asymmetry": 0.08, "isotope": "2H", "quadrupole_coupling_size_MHz": 0.182, "highest_NQR_line_MHz": 0.14}, "H2": {"Vzz_1e21_V_per_m2": 2.96, "asymmetry": 0.04, "isotope": "2H", "quadrupole_coupling_size_MHz": 0.205, "highest_NQR_line_MHz": 0.156}, "H3": {"Vzz_1e21_V_per_m2": 2.68, "asymmetry": 0.04, "isotope": "2H", "quadrupole_coupling_size_MHz": 0.185, "highest_NQR_line_MHz": 0.141}, "H4": {"Vzz_1e21_V_per_m2": 2.72, "asymmetry": 0.06, "isotope": "2H", "quadrupole_coupling_size_MHz": 0.188, "highest_NQR_line_MHz": 0.144}, "H5": {"Vzz_1e21_V_per_m2": 2.33, "asymmetry": 0.03, "isotope": "2H", "quadrupole_coupling_size_MHz": 0.161, "highest_NQR_line_MHz": 0.122}, "H6": {"Vzz_1e21_V_per_m2": 2.84, "asymmetry": 0.02, "isotope": "2H", "quadrupole_coupling_size_MHz": 0.197, "highest_NQR_line_MHz": 0.148}, "H7": {"Vzz_1e21_V_per_m2": 2.65, "asymmetry": 0.04, "isotope": "2H", "quadrupole_coupling_size_MHz": 0.183, "highest_NQR_line_MHz": 0.139}, "Pb": {"Vzz_1e21_V_per_m2": 6.46, "asymmetry": 0.54}, "C1": {"Vzz_1e21_V_per_m2": 4.1, "asymmetry": 0.35}, "C2": {"Vzz_1e21_V_per_m2": 1.01, "asymmetry": 0.97}, "C3": {"Vzz_1e21_V_per_m2": 4.09, "asymmetry": 0.42}, "O1": {"Vzz_1e21_V_per_m2": -10.8, "asymmetry": 0.71, "isotope": "17O", "quadrupole_coupling_size_MHz": 6.68, "highest_NQR_line_MHz": 1.85}, "O2": {"Vzz_1e21_V_per_m2": -11.2, "asymmetry": 0.71, "isotope": "17O", "quadrupole_coupling_size_MHz": 6.96, "highest_NQR_line_MHz": 1.93}, "Br1": {"Vzz_1e21_V_per_m2": 19.8, "asymmetry": 0.26, "Vzz_axis": "along a", "isotope": "79Br", "quadrupole_coupling_size_MHz": 148, "highest_NQR_line_MHz": 74.8}, "Br2": {"Vzz_1e21_V_per_m2": 14.5, "asymmetry": 0.37, "Vzz_axis": "at 73° to the line to its nearest atom, an H", "isotope": "79Br", "quadrupole_coupling_size_MHz": 108, "highest_NQR_line_MHz": 55.4}}}, "ground_state": {"method": "r²SCAN+rVV10", "program": "dft", "energy_above_hull_meV_per_atom": 86, "magnetic_order": "none"}, "notes_on_the_results": {"notes": ["By Löwdin's projections, Br1's p orbital along the axis of Vzz holds 1.68 electrons, and the two across it 1.92 each on average; Br2's p orbital along the axis of Vzz holds 1.71 electrons, and the two across it 1.91 each on average. These counts move charge from anions to cations, so they compare only between sites with like neighbours, and to about 0.03 electron. In our tests such counts followed large changes of a gradient, but not always those of about 10%.", "Where the asymmetry is near 1, Vzz's sign and axis say little."]}, "run_times": {"this_property": ["r²SCAN+rVV10 single point with electric field gradients (64 atoms, 56 k-points): 31 s on 16 vCPUs (AMD EPYC).", "r²SCAN+rVV10 single point (64 atoms, 56 k-points): 47 s on 16 vCPUs (AMD EPYC).", "Together these used 21 vCPU-minutes."]}}